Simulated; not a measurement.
{"property": "hyperfine couplings of a paramagnetic defect, as ESR and ENDOR would see them", "host": "monoclinic HfO₂", "formula": "HfO2", "defect": "C on a site of O next to Y on a site of Hf", "symbol": "C_O–Y_Hf", "charge": 2, "spin_S": "1/2", "lies_on": "site 2 of O's 2 kinds (3 Hf at a mean 2.08 Å in the crystal)", "method": "Every coupling is calculated by DFT, and not measured, in the plane-wave PAW program VASP 6.6.1 (a patched build), with the tensors as in Szász, Hornos, Marsman and Gali (Phys. Rev. B 88, 075202). Each is under its method's name: the screened hybrid HSE06; DD-PBE0, an unscreened hybrid with a share of 1/ε∞ = 0.22 of exact exchange (with ε∞ from r²SCAN in our DFT code); the meta-GGA r²SCAN; or the GGA PBEsol. With less exact exchange a trapped carrier tends to spread further. The cell has 144 sites, on r²SCAN's lattice from our DFT code, with the Γ point alone, a cutoff of 400 eV and the PAW files C, Hf_sv, O and Y_sv. The starting structure and the spin came from an earlier search over sites, shapes and spins, in r²SCAN and HSE06 in our DFT code. HSE06 relaxed it at that spin, aiming at forces under 0.05 eV/Å. Each method was then made self-consistent at that one structure and spin, from HSE06's orbitals. The contact term includes VASP's perturbative term for the core's polarisation at C and O, which VASP finds with a GGA's potential in every method. It leaves out the frozen core's polarisation at Hf and Y. No quadrupole coupling is given for Hf, as the field gradient there depends too much on the PAW file or on spin–orbit coupling. The calculation is scalar-relativistic, with no spin–orbit coupling, and so has no g shift and no orbital term. It has no vibrations either. Nuclear spins, moments and abundances are from EasySpin's table, after Stone (IAEA INDC(NDS)-0658 and 0650).", "lab_check": "For nuclei other than transition-metal guests' own, the method passed its check against 73 measured couplings of 45 centres: HSE06's median error in a coupling's size was 7%, with 65 within 30%. DD-PBE0's was 7%, r²SCAN's 10% and PBEsol's 19%. HSE06's median error in 16 measured quadrupole couplings' sizes was 8%, and 58 of 71 centres had the point group of their source's model. Signs weren't checked, and many of the measured values were read from abstracts or from others' tables. Another 8 measured centres have no finished calculation.", "known_error": "In tests in HSE06 on a few centres, the largest coupling of the atom with the most spin changed by up to 7% in a cell twice as large (5 centres, in SiC, AlN, Si₃N₄ and HfO₂), by up to 3% with a higher cutoff and finer grids (9 centres), and by under 1% when relaxed further (10). In the first two of those tests, weaker couplings changed by up to 11% and 6%. All of those were at the Γ point. For five more centres in smaller cells of InGaZnO₄, In₂O₃ and ZnO, three of them at a mean-value point, the higher cutoff and finer grids changed none by over 4%. In narrower gaps the spin reaches further, and the errors are larger: for Se⁺ in Si, in PBEsol, 512 sites on a mesh changed the nearest Si's coupling by about 20%, and a weaker one by over a factor of two. Each PAW file was tested on a few small radicals or free ions, against all-electron X2C in PySCF in the same functional, with the coupling's operator by our own code. Each isotope below has VASP's error in a for the worst test with s-like spin, and for the worst with pure p or d spin, whose a comes from polarisation alone, where there was such a test. Those errors are percentages of the all-electron HSE06 value, and a positive one lies on the side away from zero. With p or d spin, much of r²SCAN's and PBEsol's difference from HSE06 in a is this error in the core's treatment, so b and the atoms' spins compare the functionals more fairly. The field gradients weren't tested in that way. Quadrupole couplings of B, Zn, Ga, Ge and In may be somewhat off. Searching 61 defects again, with three times the random moves, found a lower state at 7 of their 183 stable charges (4%).", "definitions": "Couplings are for H = S·A·I, with the state's whole spin S, and include the sign of the isotope's magnetic moment. The isotropic part a is the contact term. The axial part b is half of the dipolar principal value of largest size, so an axial tensor has a + 2b along its axis and a − b across it. At g = 2, 28.0 MHz splits a line by 1 mT. Vzz is the electric field gradient's principal value of largest size, and η is |Vxx − Vyy|/|Vzz|. In the methods other than HSE06, b and Vzz are from the principal values whose axes lie nearest to HSE06's. An atom's spin is the net spin, in electrons, of all the space that is nearer to it than to any other atom, so a vacancy's is shared among its neighbours. The parts by angular momentum are those within its PAW sphere, which misses much of a diffuse orbital and can take in some of a neighbour's. Places are in Å from the defect's middle. They and the axes are in the Cartesian frame of the primitive cell below. A small v is a vacancy.", "structure_in_HSE06": {"in_words": "One C lies between the sites, with 2 O at 1.37 to 1.41 Å, 2 Hf at 2.30 to 2.52 Å and 1 Y at 2.66 Å. One Y lies on a 7-fold site of Hf, with 6 O at 2.14 to 2.29 Å and 1 C at 2.66 Å. A 3-fold site of O is empty, 1.08 Å from the C and 2.20 Å from the Y. Those two atoms are 2.66 Å apart. Of the host's other atoms, these have drawn apart: Hf–O from 2.14 to 3.15 Å.", "atoms_as_element_x_y_z_spin": ["C 0.59 -0.86 0.44 0.54", "Y -0.69 0.82 -1.17 0.00", "O 0.60 -1.06 -0.92 0.12", "O 0.78 -2.04 1.20 0.09", "O 1.21 1.74 -0.81 0.00", "O -1.38 2.24 -2.66 0.00", "Hf 1.96 1.17 1.02 0.05", "O -1.80 2.31 0.07 0.00", "Hf -1.35 -1.49 1.49 0.10", "O -1.65 -0.42 -2.82 0.00", "O -2.26 -0.43 -0.08 0.01", "O 3.04 -0.44 -0.18 0.02", "O -0.32 -0.75 3.18 0.00", "O 0.60 2.50 1.74 0.00", "O 2.51 -0.31 2.44 0.01", "Hf 2.41 -1.96 -1.57 0.01"]}, "spin_on_all_atoms_by_element": {"HSE06": {"C": 0.54, "Hf": 0.17, "O": 0.29, "Y": 0.0}, "DD-PBE0": {"C": 0.54, "Hf": 0.17, "O": 0.29, "Y": 0.0}, "r²SCAN": {"C": 0.54, "Hf": 0.17, "O": 0.29, "Y": 0.0}, "PBEsol": {"C": 0.49, "Hf": 0.18, "O": 0.33, "Y": 0.0}}, "isotopes": {"¹³C": {"I": "1/2", "γ/2π_MHz/T": 10.708, "natural_abundance_percent": 1.07, "tests_on_radicals": {"with s-like spin": {"all_electron_a_in_HSE06_MHz": 288, "VASP's_error_percent": {"HSE06": 1, "r²SCAN": 9, "PBEsol": 5}}, "with pure p spin": {"all_electron_a_in_HSE06_MHz": 83.2, "VASP's_error_percent": {"HSE06": 5, "r²SCAN": 40, "PBEsol": 19}}, "VASP's_error_in_b_in_HSE06_percent": 3}}, "⁸⁹Y": {"I": "1/2", "γ/2π_MHz/T": -2.095, "natural_abundance_percent": 100.0, "tests_on_radicals": {"with pure d spin": "none", "with s-like spin": {"all_electron_a_in_HSE06_MHz": -782, "VASP's_error_percent": {"HSE06": 3, "r²SCAN": 4, "PBEsol": 3}}, "VASP's_error_in_b_in_HSE06_percent": 8}}, "¹⁷⁷Hf": {"I": "7/2", "γ/2π_MHz/T": 1.728, "Q_barn": 3.37, "natural_abundance_percent": 18.6, "tests_on_radicals": {"with pure d spin": "none", "with s-like spin": {"all_electron_a_in_HSE06_MHz": 511, "VASP's_error_percent": {"HSE06": 10, "r²SCAN": 10, "PBEsol": 12}}, "VASP's_error_in_b_in_HSE06_percent": -7}}, "¹⁷O": {"I": "5/2", "γ/2π_MHz/T": -5.774, "Q_barn": -0.0256, "natural_abundance_percent": 0.038, "tests_on_radicals": {"with s-like spin": {"all_electron_a_in_HSE06_MHz": -275, "VASP's_error_percent": {"HSE06": 3, "r²SCAN": 15, "PBEsol": 6}}, "with pure p spin": {"all_electron_a_in_HSE06_MHz": -58.8, "VASP's_error_percent": {"HSE06": 5, "r²SCAN": 69, "PBEsol": 19}}, "VASP's_error_in_b_in_HSE06_percent": 2}}}, "about_the_shells": "No symmetry was imposed on the runs. The approximate point group has those of the crystal's operations that keep the nearby atoms within 0.07 Å (0.2 Å in a flexible network, if its bonds match), and the main spins and their couplings within 15%, in HSE06 or on a mesh if one was run. Spins and tensors are averaged over it, since the supercell and its k-point often have less symmetry than the defect. Where they split like nuclei by more than that, the group found is too low. A shell is the nuclei of one element that lie about as far from the defect's middle and whose principal values match within about 5% of the largest, by symmetry or by chance. Its values are their mean, and its place, neighbours and axis are those of one of them. Only the defect's own atoms, those with the most spin and the most strongly coupled are given, and none that lies nearly as close to the defect's image in the next cell. The values are for one frozen structure, whose spin can be gathered on fewer atoms than ESR finds. A real centre that hops or tunnels between like distortions shows their average, and one on another of the host's sites may differ.", "approximate_point_group": "C1", "shells": [{"nucleus": "¹³C", "count": 1, "role": "the defect's own and the one with the most spin in HSE06", "place_Å": "0.59 -0.86 0.44", "neighbours": "2 O at 1.37 to 1.41 Å, 2 Hf at 2.30 to 2.52 Å and 1 Y at 2.66 Å", "spin_on_each_atom": {"HSE06": 0.542, "DD-PBE0": 0.538, "r²SCAN": 0.538, "PBEsol": 0.488}, "spin_in_its_sphere_in_HSE06": {"s": 0.021, "p": 0.293}, "isotropic_a_MHz": {"HSE06": 82.9, "DD-PBE0": 80.2, "r²SCAN": 130, "PBEsol": 62.2}, "core's_part_of_a_in_HSE06_MHz": -65.5, "axial_b_MHz": {"HSE06": 59.3, "DD-PBE0": 58.9, "r²SCAN": 61.6, "PBEsol": 52.0}, "principal_values_in_HSE06_MHz": [201, 25.1, 22.2], "axis_of_b_in_HSE06": "0.96 0.27 0.04"}, {"nucleus": "⁸⁹Y", "count": 1, "role": "the defect's own", "place_Å": "-0.69 0.82 -1.17", "from_the_nearest_atom_with_the_most_spin_Å": 2.66, "neighbours": "6 O at 2.14 to 2.29 Å and 1 C at 2.66 Å", "spin_on_each_atom": {"HSE06": -0.001, "DD-PBE0": 0.0, "r²SCAN": -0.001, "PBEsol": 0.002}, "spin_in_its_sphere_in_HSE06": {"p": -0.001, "d": -0.001, "f": 0.001}, "isotropic_a_MHz": {"HSE06": 1.84, "DD-PBE0": 1.78, "r²SCAN": 1.96, "PBEsol": 1.32}, "axial_b_MHz": {"HSE06": -0.22, "DD-PBE0": -0.22, "r²SCAN": -0.25, "PBEsol": -0.25}, "principal_values_in_HSE06_MHz": [2.25, 1.86, 1.4]}, {"nucleus": "¹⁷⁷Hf", "count": 1, "place_Å": "1.96 1.17 1.02", "from_the_nearest_atom_with_the_most_spin_Å": 2.52, "neighbours": "6 O at 2.03 to 2.28 Å and 1 C at 2.52 Å", "spin_on_each_atom": {"HSE06": 0.051, "DD-PBE0": 0.051, "r²SCAN": 0.05, "PBEsol": 0.056}, "spin_in_its_sphere_in_HSE06": {"s": 0.002, "p": 0.004, "d": 0.037}, "isotropic_a_MHz": {"HSE06": 62.2, "DD-PBE0": 62.2, "r²SCAN": 57.0, "PBEsol": 62.3}, "axial_b_MHz": {"HSE06": 6.57, "DD-PBE0": 6.62, "r²SCAN": 6.08, "PBEsol": 6.57}, "principal_values_in_HSE06_MHz": [75.3, 55.6, 55.6], "axis_of_b_in_HSE06": "0.62 0.74 0.27"}, {"nucleus": "¹⁷⁷Hf", "count": 1, "place_Å": "-1.35 -1.49 1.49", "from_the_nearest_atom_with_the_most_spin_Å": 2.3, "neighbours": "6 O at 2.06 to 2.22 Å and 1 C at 2.30 Å", "spin_on_each_atom": {"HSE06": 0.096, "DD-PBE0": 0.096, "r²SCAN": 0.096, "PBEsol": 0.098}, "spin_in_its_sphere_in_HSE06": {"s": 0.001, "p": 0.006, "d": 0.081}, "isotropic_a_MHz": {"HSE06": 39.6, "DD-PBE0": 39.3, "r²SCAN": 36.9, "PBEsol": 32.5}, "axial_b_MHz": {"HSE06": 11.7, "DD-PBE0": 11.7, "r²SCAN": 11.1, "PBEsol": 11.1}, "principal_values_in_HSE06_MHz": [62.9, 30.6, 25.2], "axis_of_b_in_HSE06": "0.36 0.70 -0.62"}, {"nucleus": "¹⁷O", "count": 1, "place_Å": "0.60 -1.06 -0.92", "from_the_nearest_atom_with_the_most_spin_Å": 1.37, "neighbours": "1 C at 1.37 Å, 1 Hf at 2.12 Å and 1 Y at 2.29 Å", "spin_on_each_atom": {"HSE06": 0.121, "DD-PBE0": 0.122, "r²SCAN": 0.119, "PBEsol": 0.128}, "spin_in_its_sphere_in_HSE06": {"s": 0.002, "p": 0.09}, "isotropic_a_MHz": {"HSE06": -14.1, "DD-PBE0": -13.1, "r²SCAN": -23.2, "PBEsol": -5.67}, "core's_part_of_a_in_HSE06_MHz": 16.5, "axial_b_MHz": {"HSE06": -21.3, "DD-PBE0": -21.3, "r²SCAN": -20.3, "PBEsol": -20.9}, "principal_values_in_HSE06_MHz": [-56.7, 8.11, 6.37], "axis_of_b_in_HSE06": "0.93 0.36 0.06", "quadrupole_coupling_eQVzz/h_MHz": {"HSE06": -7.7, "DD-PBE0": -7.68, "r²SCAN": -7.7, "PBEsol": -7.12}, "η_in_HSE06": 0.49}, {"nucleus": "¹⁷O", "count": 1, "place_Å": "0.78 -2.04 1.20", "from_the_nearest_atom_with_the_most_spin_Å": 1.41, "neighbours": "1 C at 1.41 Å and 3 Hf at 2.22 to 2.52 Å", "spin_on_each_atom": {"HSE06": 0.087, "DD-PBE0": 0.088, "r²SCAN": 0.086, "PBEsol": 0.092}, "spin_in_its_sphere_in_HSE06": {"s": 0.001, "p": 0.055}, "isotropic_a_MHz": {"HSE06": -9.43, "DD-PBE0": -8.83, "r²SCAN": -18.1, "PBEsol": -3.51}, "core's_part_of_a_in_HSE06_MHz": 10.3, "axial_b_MHz": {"HSE06": -14.3, "DD-PBE0": -14.3, "r²SCAN": -13.6, "PBEsol": -14.0}, "principal_values_in_HSE06_MHz": [-38.0, 6.24, 3.44], "axis_of_b_in_HSE06": "0.97 0.14 0.19", "quadrupole_coupling_eQVzz/h_MHz": {"HSE06": -7.72, "DD-PBE0": -7.69, "r²SCAN": -7.69, "PBEsol": -7.13}, "η_in_HSE06": 0.55}, {"nucleus": "¹⁷⁷Hf", "count": 1, "place_Å": "2.41 -1.96 -1.57", "from_the_nearest_atom_with_the_most_spin_Å": 2.92, "neighbours": "7 O at 2.09 to 2.20 Å", "spin_on_each_atom": {"HSE06": 0.01, "DD-PBE0": 0.01, "r²SCAN": 0.011, "PBEsol": 0.013}, "spin_in_its_sphere_in_HSE06": {"s": 0.001, "p": 0.001, "d": 0.008}, "isotropic_a_MHz": {"HSE06": 20.0, "DD-PBE0": 20.4, "r²SCAN": 20.2, "PBEsol": 22.3}, "axial_b_MHz": {"HSE06": 2.13, "DD-PBE0": 2.17, "r²SCAN": 2.04, "PBEsol": 2.49}, "principal_values_in_HSE06_MHz": [24.3, 18.0, 17.8], "axis_of_b_in_HSE06": "0.74 -0.64 -0.18"}, {"nucleus": "¹⁷O", "count": 1, "place_Å": "3.04 -0.44 -0.18", "from_the_nearest_atom_with_the_most_spin_Å": 2.56, "neighbours": "4 Hf at 2.12 to 2.28 Å", "spin_on_each_atom": {"HSE06": 0.021, "DD-PBE0": 0.021, "r²SCAN": 0.021, "PBEsol": 0.022}, "spin_in_its_sphere_in_HSE06": {"s": 0.001, "p": 0.01}, "isotropic_a_MHz": {"HSE06": -9.21, "DD-PBE0": -9.09, "r²SCAN": -11.1, "PBEsol": -7.56}, "core's_part_of_a_in_HSE06_MHz": 1.65, "axial_b_MHz": {"HSE06": -2.69, "DD-PBE0": -2.69, "r²SCAN": -2.87, "PBEsol": -2.68}, "principal_values_in_HSE06_MHz": [-14.6, -6.61, -6.44], "axis_of_b_in_HSE06": "0.86 0.26 -0.44", "quadrupole_coupling_eQVzz/h_MHz": {"HSE06": -1.15, "DD-PBE0": -1.15, "r²SCAN": -1.1, "PBEsol": -1.06}, "η_in_HSE06": 0.6}], "agreement_between_methods": {"about": "Each is against HSE06. The overlap is 1 − Σ|s − s′|/Σ(|s| + |s′|) over all atoms, and is 1 where their spins are the same. The counts and the mean are over the shells above that have a principal value of 5 MHz or more in HSE06, and the mean is of the changes' sizes, in the principal value whose axis lies nearest to that of HSE06's largest. DD-PBE0 has nearly HSE06's share of exact exchange in this host, so their agreement is little test.", "DD-PBE0": {"overlap_of_the_atoms'_spins": 1.0, "shells_with_the_same_sign_of_a": "7 of 7", "same_strongest_shell": true, "mean_change_in_the_largest_principal_value_percent": 1}, "r²SCAN": {"overlap_of_the_atoms'_spins": 0.99, "shells_with_the_same_sign_of_a": "7 of 7", "same_strongest_shell": true, "mean_change_in_the_largest_principal_value_percent": 12}, "PBEsol": {"overlap_of_the_atoms'_spins": 0.95, "shells_with_the_same_sign_of_a": "7 of 7", "same_strongest_shell": true, "mean_change_in_the_largest_principal_value_percent": 13}}, "host_crystal": {"space_group": "P2_1/c", "primitive_cell_Å": ["5.1136 0.0000 -0.0068", "0.0000 5.1816 0.0000", "-0.8647 0.0000 5.2237"], "supercell_matrix": [[-1, 2, -1], [1, 2, 1], [2, -1, -1]], "nearest_image_Å": 12.4}, "run_times": ["a rough start in PBEsol or PBEsol+U, an HSE06 relaxation, and the couplings in HSE06 and then in the three other methods, in VASP (144 atoms): 9,023 s on 16 vCPUs (AMD EPYC)."]}